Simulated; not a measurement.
{"formula": "In7GaP8", "space_group": "F-43m", "property": "point defect", "of": {"defect": "Mg on In's site", "site": ["In", "24g", 0.0004, 0.25, 0.25]}, "method": {"name": "HSE06 supercell at one k-point, with the atoms held where r²SCAN+rVV10 left them after a search in PBEsol, and corrected for its size", "program": "VASP 6.6.1, with our DFT code for the band gap and the permittivities, and pydefect 0.10.1 for the correction", "known_error": "Only two deep acceptors' levels were checked, which were 0.06 and 0.13 eV deeper than measured."}, "notes": ["Charges from +1 to −1 were calculated, in a supercell of 64 atoms whose images lie 11.7 Å apart. There, at one mean-value k-point, away from Γ, VASP relaxed nine defect structures with PBEsol, and then, with r²SCAN+rVV10, the best at each charge that the defect held. A relaxation stops, often at its first step in the second functional, once it is predicted to gain under 4 meV more in the first or 8 meV in the second, and that gain is counted. One that runs out of steps may have up to 50 meV left. The size correction (after Kumagai and Oba) uses a static permittivity of 12.5. Of two sites it is on the one that is lowest at a charge of −1, by 0.03 eV in PBEsol. Its other charges were started only there, and on another site its levels may differ.", "Only the nearest neighbours are listed, so longer bonds may be left out.", "A shallow level's depth isn't the hybrid's own, since the model takes its mass and permittivity from the study in r²SCAN."], "caution": "Some of these results are doubtful; see the notes after them.", "values": {"host_band_gap_eV": 1.41, "stable_charges": [0, -1], "transition_levels": [{"charges": "0/-1", "above_valence_band_eV": 0.05, "below_conduction_band_eV": 1.36, "kind": "shallow acceptor"}]}, "structure": {"cell": {"a": 11.661}, "sites": [["In", "4a", 0, 0, 0], ["In", "24g", 0.0004, 0.25, 0.25], ["Ga", "4b", 0.5, 0.5, 0.5], ["P", "16e", 0.3804, 0.3804, 0.3804], ["P", "16e", 0.875, 0.875, 0.875]], "relaxed_in": "r²SCAN+rVV10", "starting_structure": "an ordered model of a disordered alloy, made by putting other elements into a structure from the Materials Project or the Crystallography Open Database and relaxing it with the learned potential PET-OMat"}, "ground_state": {"method": "r²SCAN+rVV10", "program": "our DFT code", "energy_above_hull_meV_per_atom": 14, "magnetic_order": "none"}, "notes_on_the_results": {"notes": ["VASP then ran HSE06 on two of the defect's structures and on the perfect cell, with the atoms held. Those are the states that were stable in r²SCAN or might become so, and the hybrid hasn't tested any other charge. The valence-band top is the perfect cell's highest level, moved by r²SCAN's step from its k-point to the true top, and the gap of 1.4 eV is HSE06's by our DFT code.", "As the Fermi level rises through the gap, the defect's charge goes from 0 to −1. (0/−1) is shallow: no deeper state of its hole was found, and a hydrogen-like model with a calculated band mass of 0.56 free-electron masses binds it by roughly 0.049 eV. No positive state was found to be stable in the gap.", "Counting from the valence-band top, the study from r²SCAN+rVV10's energies, in the same gap, has (0/−1) shallow, about 0.049 eV from the valence-band top by a hydrogen-like model.", "At a charge of −1, it has 4 P at 2.49 to 2.53 Å, where In had 4 P at 2.53 to 2.56 Å.", "In HSE06 some of the charge is in a band at a charge of 0, so that state is left out.", "These further numbers aren't settled. A state at a charge of 0 isn't counted, since some of the charge is in a band. If it is counted, then by HSE06's own states, at 0 and −1, (0/−1) lies 0.08 eV above the valence-band top. The energy of so spread a hole depends on the cell. At its one k-point, the perfect crystal's highest filled level lies 0.16 eV below the valence-band top, and the hole gains up to 0.08 eV by exchange with itself.", "The remaining notes are on the crystal's structure and ground state.", "At its size, the gap in r²SCAN+rVV10 is typically 20 to 40% too narrow, by our tests, and can be under half the real one."]}, "run_times": {"this_property": ["Our DFT code, r²SCAN single point, 2 runs (16 atoms): 5 s (3×3×3 k-mesh) and 8 s (5×5×5 k-mesh) on 4 vCPUs (AMD EPYC).", "Our DFT code, r²SCAN single point with band energies, 3 runs (16 atoms): from 6 s (3×3×3 k-mesh, bands at 2 k-points) to 12 s (3×3×3 k-mesh, bands at 22 k-points) on 4 vCPUs (AMD EPYC), summing to 28 s.", "Our DFT code, HSE06 single point (16 atoms, 4×4×4 k-mesh): 46 s on 16 vCPUs (AMD EPYC).", "Our DFT code, r²SCAN DFPT Γ-point phonons, permittivity and Born charges with their ground state (16 atoms, 4×4×4 k-mesh, 6×6×6 k-mesh for the density and further k-points of its own for the field's response): 83 s on 16 vCPUs (AMD EPYC).", "pydefect, finite-size charge corrections, 9 runs: 2 to 3 s each on 4 vCPUs (AMD EPYC), summing to 19 s.", "Its runs, timed or not, include those on the perfect crystal, and the semilocal search for the defect's structures."]}}